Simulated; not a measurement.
{"formula": "MoGaB", "space_group": "Cmcm", "property": "plasma frequency and Fermi velocity", "method": {"name": "r²SCAN", "program": "The DFT code and BoltzTraP2 26.3.1", "known_error": "In our tests on 28 metals, its plasma frequencies missed the measured ones by 13% in the median and were mostly too high, most of all in the magnets Fe and FeSn, at 1.7 and 2.6 times the measured."}, "notes": ["BoltzTraP2 interpolated the bands from 1243 irreducible k-points. The sums over the Fermi surface are at 300 K, without spin–orbit coupling. The plasma frequency is Drude's, unscreened. All electrons are taken to have one mean free path λ, which isn't calculated. Correlations that make electrons heavier are left out."], "values": {"plasma_frequency_eV": 3.23, "rms_fermi_velocity_1e5_m_per_s": 4.5, "resistivity_times_mean_free_path_1e-16_ohm_m2": 22.4, "lowest_plasma_frequency_eV": 2.31, "highest_plasma_frequency_eV": 4.02, "resistivity_times_mean_free_path_along_best_axis_1e-16_ohm_m2": 14.6, "resistivity_times_mean_free_path_along_worst_axis_1e-16_ohm_m2": 46.8}, "structure": {"cell": {"a": 3.231, "b": 13.757, "c": 3.132}, "sites": [["Mo", "4c", 0, 0.0896, 0.25], ["Ga", "4c", 0, 0.2987, 0.25], ["B", "4c", 0, 0.4672, 0.25]], "relaxed_in": "r²SCAN", "starting_structure": "a calculated one from the Alexandria database"}, "ground_state": {"method": "r²SCAN", "program": "dft", "energy_above_hull_meV_per_atom": 43, "magnetic_order": "none"}, "notes_on_the_results": {"notes": ["The plasma frequency is 4.02 eV along a, 3.14 along c and 2.31 along b, with a root mean square of 3.23. On their own k-mesh, these sums have 0.23 states per eV and atom at the Fermi level.", "The resistivity times λ is 14.6 × 10⁻¹⁶ Ω m² along a, 22.6 along c and 46.8 along b, with a harmonic mean of 22.4."]}, "run_times": {"this_property": ["r²SCAN single point with band energies, 3 runs (6 atoms, 630 k-points): from 12 s to 18 s (both of those: bands at 320 k-points) on 4 vCPUs (AMD EPYC), summing to 43 s.", "r²SCAN single point with band energies, 2 runs (6 atoms, 630 k-points): 7 s (bands at 507 k-points) and 8 s (bands at 1,243 k-points) on 16 vCPUs (AMD EPYC).", "BoltzTraP2, band interpolation and Boltzmann transport, 3 runs (6 atoms, 5 bands): from 8 s (194 irreducible k-points) to 13 s (1,243 irreducible k-points) on 4 vCPUs (AMD EPYC), summing to 29 s.", "Together these used 8.8 vCPU-minutes."]}}